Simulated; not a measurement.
{"formula": "CuHg2GaTe4", "space_group": "I-42m", "property": "lattice thermal conductivity", "of": {"temperature_K": 300}, "method": {"name": "the phonons' Boltzmann equation with three-phonon, four-phonon and isotope scattering but none by electrons, and wave-like tunnelling between branches, on forces from r²SCAN+rVV10", "program": "The DFT code, phono3py 4.13 and FourPhonon 1.3, with our own scripts for the force constants", "known_error": "In our test of r²SCAN near 300 K on 7 crystals with such strongly damped phonons, it was typically a factor of 1.4 from the measured value, and mostly too low. None of those was a metal or a magnet, or held hydrogen."}, "notes": ["The crystal is taken as perfectly ordered, and any mixing of its elements on one kind of site, as in a solid solution, would usually lower the conductivity, and greatly if their masses differ widely.", "The conductivity is a mean over directions, for the perfect lattice as it is at 0 K, whether or not that survives to this temperature.", "The force constants were fitted to the forces in 140 randomly displaced supercells, without the long-range forces of Born charges, which need a gap.", "The strongest bonds set the cubic forces' share, which says little of a loosely held atom.", "The carriers' medians are weighted by the heat that each mode carries, and that of the free path needn't be the product of the other two. These medians follow whichever modes still carry the heat, so more scattering can raise them.", "Branches are counted from the lowest at each wavevector.", "The phonons' mesh has 1,210 wavevectors, and a listed mode's share of the heat is that of all its equivalent wavevectors together. The modes nearest Γ also stand for the longer waves that the mesh misses, so their shares, and those of the lowest frequencies, depend on the mesh. The four-phonon rates are sampled at random, so the lifetime and share of a mode that is scattered mostly that way can be far off.", "Tunnelling between branches is in the conductivity, and is left out of the shares of the heat and of the medians.", "The grains' walls are taken to scatter every phonon. The values by axis within one grain have the bulk crystal's tunnelling.", "The heat capacity and the diffusivity too are the vibrations' alone.", "The supercells' electrons are smeared by 0.2 eV, which weakens any anomaly that comes from the Fermi surface.", "Wavevectors q are in the reciprocal axes of the conventional cell.", "The values leave out spin–orbit coupling.", "The remaining notes are on the crystal's structure and ground state.", "r²SCAN+rVV10 puts Cu's and Ag's filled d levels too high, so such a compound's gap is typically 0.6 to 1.1 eV too narrow, and can close."], "caution": "Some of these results are doubtful; see the notes after them.", "values": {"conductivity_W_per_m_K": 1.4, "conductivity_by_axis_W_per_m_K": {"a": 1.6, "b": 1.6, "c": 0.98}, "isotopically_pure_conductivity_W_per_m_K": 1.4, "conductivity_in_100_nm_grains_W_per_m_K": 0.98, "conductivity_by_axis_within_one_100_nm_grain_W_per_m_K": {"a": 1.1, "b": 1.1, "c": 0.65}, "frequency_below_which_heat_is_carried_in_100_nm_grains_cm-1": {"50%": 37, "90%": 81}, "percent_of_heat_by_the_lowest_three_branches_in_100_nm_grains": 44, "lattice_thermal_diffusivity_mm2_per_s": 1.0, "isochoric_heat_capacity_MJ_per_m3_K": 1.32, "heat_carriers": {"median_free_path_nm": 13, "median_speed_km_per_s": 1.5, "median_lifetime_ps": 12, "percent_of_heat_capacity_that_carries_half_the_heat": 1.8}, "frequency_below_which_heat_is_carried_cm-1": {"50%": 27, "90%": 75}, "percent_of_heat_by_frequency_cm-1": {"0 to 10": 16, "10 to 20": 22, "20 to 30": 17, "30 to 40": 10, "40 to 50": 9, "50 to 60": 10, "60 to 70": 5, "70 to 80": 5, "80 to 90": 3, "over 90": 5}, "percent_of_heat_by_branch": {"1": 19, "2": 22, "3": 17, "4": 4, "5": 2, "6": 1, "7 to 24": 34}, "modes_that_carry_the_most_heat": [{"branch": 2, "at": "q = (1/11, 0, 0)", "equivalent_wavevectors": 4, "frequency_cm-1": 9, "speed_km_per_s": 1.8, "lifetime_ps": 210, "percent_of_heat": 5.1}, {"branch": 3, "at": "q = (1/11, 0, 0)", "equivalent_wavevectors": 4, "frequency_cm-1": 14, "speed_km_per_s": 2.9, "lifetime_ps": 65, "percent_of_heat": 4.1}, {"branch": 1, "at": "q = (1/11, 0, 0)", "equivalent_wavevectors": 4, "frequency_cm-1": 8, "speed_km_per_s": 1.6, "lifetime_ps": 180, "percent_of_heat": 3.6}, {"branch": 1, "at": "q = (1/11, 0, 1/5)", "equivalent_wavevectors": 8, "frequency_cm-1": 8, "speed_km_per_s": 1.1, "lifetime_ps": 190, "percent_of_heat": 3.4}, {"branch": 3, "at": "q = (0, 0, 1/5)", "equivalent_wavevectors": 2, "frequency_cm-1": 16, "speed_km_per_s": 3.0, "lifetime_ps": 84, "percent_of_heat": 3.3}, {"branch": 2, "at": "q = (1/11, 1/11, 0)", "equivalent_wavevectors": 4, "frequency_cm-1": 13, "speed_km_per_s": 1.8, "lifetime_ps": 98, "percent_of_heat": 2.1}, {"branch": 2, "at": "q = (1/11, 1/11, 1/5)", "equivalent_wavevectors": 8, "frequency_cm-1": 12, "speed_km_per_s": 1.3, "lifetime_ps": 94, "percent_of_heat": 1.8}, {"branch": 1, "at": "q = (1/11, 1/11, 0)", "equivalent_wavevectors": 4, "frequency_cm-1": 8, "speed_km_per_s": 1.1, "lifetime_ps": 210, "percent_of_heat": 1.8}], "heat_capacity_weighted_anharmonic_linewidth_percent_of_frequency": 4.0, "cubic_forces_at_classical_thermal_displacements_percent_of_harmonic": 24, "four_phonon_percent_of_heat_carrying_phonons_scattering": 28, "tunnelling_percent_of_conductivity": 6}, "structure": {"cell": {"a": 6.214, "c": 12.686}, "sites": [["Cu", "2a", 0, 0, 0], ["Hg", "4d", 0, 0.5, 0.25], ["Ga", "2b", 0, 0, 0.5], ["Te", "8i", 0.245, 0.245, 0.1117]], "relaxed_in": "r²SCAN+rVV10", "starting_structure": "a calculated one, made by putting other elements into a structure from the Materials Project or the Crystallography Open Database and relaxing it with the learned potential PET-OMat"}, "ground_state": {"method": "r²SCAN+rVV10", "program": "dft", "energy_above_hull_meV_per_atom": 13, "magnetic_order": "none"}, "notes_on_the_results": {"notes": ["In r²SCAN+rVV10 the crystal has no gap, or one of under 0.1 eV. Heat that electrons carry, which is most of a good metal's, is left out, and so is their scattering of phonons. In our test, InAs, InSb and black phosphorus, whose calculated gaps are under 0.1 eV, came within 13% of their measured conductivities. Cu, TiC and θ-TaN came within 15% of the lattice's part in published calculations that have that scattering, but W was 4 times as high. Al was about 2 to 3.5 times as high as published even without it. TiN, HfN, TaC and NbC, which were checked for their high values, were 4 to 9 times as high as published lattice parts.", "The conductivity would be 47% higher without four-phonon scattering, and 1% lower in the relaxation-time approximation.", "Our own correction for the longest sound waves, which phono3py's mesh samples poorly, gives 12% of the conductivity.", "Tunnelling isn't calculated again for the mean values without four-phonon scattering, with one isotope of each element and in grains, but is held at 0.08 W/(m K).", "By the fitted force constants, the lowest optical mode at Γ is 29 cm⁻¹, moving the atoms mostly perpendicular to c, with 40% of its kinetic energy on Te, 38% on Hg and 13% on Cu; and the lowest mode of the waves that double the cell, at the zone-boundary point q = (0, 0, 1), is 19 cm⁻¹, with 73% of its kinetic energy on Hg and 27% on Te. Under 40 cm⁻¹ the fit can be off by tens of cm⁻¹, and can hide a weak instability.", "At 300 K its phonons are strongly damped. Heat then also shifts their frequencies, which is left out, and can change the value by a third or more.", "A separate calculation of its harmonic spectrum, by frozen waves, found no imaginary mode at its own wavevectors.", "The remaining notes are on the crystal's structure and ground state.", "Another structure of this formula, one from Alexandria in space group I-4, lies 13 meV per atom below the crystal."]}, "run_times": {"this_property": ["Drawing of randomly displaced supercells: 1 s on 4 vCPUs (Intel Xeon).", "r²SCAN+rVV10 single point, 144 runs: from 18 s (32 atoms, 16 k-points) to 97 s (40 atoms, 60 k-points) on 16 vCPUs (AMD EPYC), summing to 87 min.", "phono3py and FourPhonon, phonon Boltzmann transport with three-phonon scattering and randomly sampled four-phonon processes, after a fit of force constants to given forces (8 atoms, 1,210 three-phonon q-points): 3.4 min on 16 vCPUs (AMD EPYC).", "Together these used 24 vCPU-hours."]}}